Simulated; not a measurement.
{"formula": "Y3IrIn3Ge2", "space_group": "P-62m", "property": "Bader charges", "method": {"name": "r²SCAN, with Bader's analysis of the density", "program": "our DFT code", "known_error": "In our tests on over 100 crystals, our DFT code's and VASP's mean charges of an element differed by 0.01 e in the median, and by about 0.3 e at most, in perchlorates, where our DFT code's match a calculation with all the electrons."}, "notes": ["A Bader charge is not an oxidation state: in a salt it's usually smaller, and in an alloy it also counts how the atoms share the space.", "Our own script averages the atoms' charges, and gives any maximum of the density on a bond between two like atoms of a non-metal or metalloid to those atoms.", "Electrons between the atoms, as in an electride, count as an atom's unless the density has a maximum there.", "The values leave out spin–orbit coupling."], "structure": {"cell": {"a": 7.273, "c": 4.321}, "sites": [["Y", "3f", 0.4046, 0, 0], ["Ir", "1a", 0, 0, 0], ["In", "3g", 0.7572, 0, 0.5], ["Ge", "2d", "1/3", "2/3", 0.5]], "relaxed_in": "r²SCAN", "starting_structure": "a calculated one from the Alexandria database"}, "values": {"mean_charges_e": {"Y": 1.62, "Ir": -1.82, "In": 0.06, "Ge": -1.61}, "mean_basin_volumes_Å3": {"Y": 16.6, "Ir": 26.3, "In": 21.5, "Ge": 28.6}}, "ground_state": {"method": "r²SCAN", "program": "our DFT code", "energy_above_hull_meV_per_atom": 0, "magnetic_order": "none"}, "run_times": {"this_property": ["Our DFT code, r²SCAN single point with Bader charges (9 atoms, 588 k-points): 36 s on 4 vCPUs (AMD EPYC)."]}}